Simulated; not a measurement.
{"formula": "Bi2TiO5", "space_group": "Cmc2_1", "property": "phonon spectrum", "method": {"name": "harmonic phonons by finite displacements in r²SCAN", "program": "The DFT code for the forces and phonopy 4.13 for the interpolation, with our own scripts for the force constants and sums", "known_error": "In our tests of r²SCAN on insulators without moments, the highest optical frequency at Γ, without any longitudinal shift, was typically 1.3% from the measured one (91 crystals) and the entropy at 298 K 1.2% (62), with nine in ten within about 6 and 4%, but one soft polar mode was 30% too low."}, "notes": ["The force constants are from frozen waves at 6 distinct wavevectors, on a superlattice that is at least 11 Å across.", "The LO–TO splitting is from Born charges and ε∞ found by perturbation theory with r²SCAN.", "The optical frequencies at Γ are without the shift of the longitudinal modes.", "The sums over the modes are given whether or not the crystal survives to each temperature, and leave out anharmonicity and thermal expansion.", "An instability between the calculated wavevectors could be missed, as could a weak one to a uniform strain.", "The Debye temperature is that of a Debye spectrum with the same mean frequency, and can lie far from the usual one, which rests on the sound waves.", "The dispersion's lines are in the reciprocal axes of the conventional cell, and run from Γ up to the wave that doubles the primitive cell. A point with * is interpolated, which is least sure for the lowest branches, and can make a real mode imaginary. At ζ = 0 the longitudinal modes have their shift for that direction.", "Wavevectors q are in the reciprocal axes of the conventional cell.", "The vibrations are calculated without spin–orbit coupling, which can shift them with such heavy atoms.", "The remaining notes are on the crystal's structure and ground state.", "With spin–orbit coupling a gap in r²SCAN is usually too narrow, so it needn't be nearer the real one than the gap without."], "caution": "The crystal's structure or ground state is in some doubt; see the notes after the results.", "values": {"has_imaginary_modes": false, "highest_frequency_cm-1": 879, "optical_frequencies_at_gamma_cm-1": [59, 60, 63, 71, 86, 97, 104, 108, 113, 119, 124, 131, 139, 154, 157, 164, 202, 214, 228, 234, 245, 251, 262, 284, 290, 290, 312, 323, 323, 382, 396, 413, 428, 439, 446, 497, 518, 537, 557, 664, 669, 687, 746, 796, 864], "highest_longitudinal_frequency_at_gamma_cm-1": 872, "frequencies_at_zone_boundary_cm-1": {"q = (1, 0, 0)": [31, 35, 55, 56, 63, 65, 66, 84, 96, 96, 104, 109, 130, 131, 154, 156, 162, 162, 164, 180, 225, 231, 234, 235, 256, 258, 259, 298, 305, 319, 319, 330, 375, 397, 432, 440, 441, 450, 518, 531, 562, 575, 662, 669, 689, 796, 852, 864], "q = (0, 0, 1/2)": [37, 37, 45, 45, 75, 75, 88, 88, 102, 102, 119, 119, 132, 132, 137, 137, 149, 149, 187, 187, 213, 213, 226, 226, 277, 277, 303, 303, 321, 321, 326, 326, 407, 407, 435, 435, 466, 466, 517, 517, 523, 523, 695, 695, 711, 711, 856, 856], "q = (1/2, 1/2, 0)": [40, 46, 50, 54, 72, 83, 87, 88, 100, 105, 108, 111, 118, 128, 136, 140, 141, 158, 175, 176, 223, 238, 240, 249, 260, 285, 287, 306, 310, 326, 328, 332, 397, 401, 436, 442, 449, 460, 463, 523, 554, 557, 669, 680, 720, 742, 804, 878], "q = (1, 0, 1/2)": [43, 43, 46, 46, 78, 78, 91, 91, 100, 100, 102, 102, 130, 130, 135, 135, 149, 149, 188, 188, 212, 212, 245, 245, 278, 278, 295, 295, 312, 312, 329, 329, 408, 408, 433, 433, 478, 478, 482, 482, 540, 540, 686, 686, 726, 726, 855, 855], "q = (1/2, 1/2, 1/2)": [51, 51, 51, 51, 75, 75, 79, 79, 100, 100, 106, 106, 134, 134, 146, 146, 156, 156, 191, 191, 229, 229, 244, 244, 274, 274, 283, 283, 323, 323, 336, 336, 430, 430, 435, 435, 485, 485, 503, 503, 515, 515, 692, 692, 706, 706, 851, 851]}, "dispersion_cm-1": {"(ζ, 0, 0)": {"ζ = 0": [0, 0, 0, 59, 60, 63, 71, 86, 97, 104, 113, 114, 119, 124, 139, 154, 157, 163, 177, 202, 214, 233, 239, 245, 251, 262, 284, 290, 290, 312, 323, 324, 382, 396, 428, 439, 446, 446, 518, 537, 557, 576, 664, 669, 687, 796, 852, 864], "ζ = 1/2*": [22, 27, 34, 53, 58, 67, 75, 86, 95, 103, 103, 113, 124, 130, 144, 155, 158, 163, 173, 192, 223, 228, 236, 238, 253, 259, 274, 295, 303, 309, 324, 327, 379, 396, 430, 439, 443, 449, 518, 534, 560, 575, 663, 669, 688, 796, 852, 864], "ζ = 1": [31, 35, 55, 56, 63, 65, 66, 84, 96, 96, 104, 109, 130, 131, 154, 156, 162, 162, 164, 180, 225, 231, 234, 235, 256, 258, 259, 298, 305, 319, 319, 330, 375, 397, 432, 440, 441, 450, 518, 531, 562, 575, 662, 669, 689, 796, 852, 864]}, "(0, ζ, 0)": {"ζ = 0": [0, 0, 0, 59, 63, 71, 80, 86, 97, 104, 109, 113, 119, 131, 139, 141, 155, 157, 164, 202, 225, 228, 233, 251, 262, 263, 284, 290, 312, 323, 323, 332, 382, 396, 413, 439, 446, 476, 497, 528, 537, 557, 669, 687, 746, 773, 796, 872], "ζ = 1/2*": [35, 49, 50, 57, 71, 84, 84, 88, 95, 105, 112, 114, 121, 126, 132, 140, 143, 159, 170, 180, 222, 236, 239, 250, 264, 283, 289, 305, 309, 325, 329, 331, 399, 399, 434, 443, 449, 461, 462, 523, 555, 556, 669, 679, 720, 742, 805, 878], "ζ = 1": [31, 35, 55, 56, 63, 65, 66, 84, 96, 96, 104, 109, 130, 131, 154, 156, 162, 162, 164, 180, 225, 231, 234, 235, 256, 258, 259, 298, 305, 319, 319, 330, 375, 397, 432, 440, 441, 450, 518, 531, 562, 575, 662, 669, 689, 796, 852, 864]}, "(0, 0, ζ)": {"ζ = 0": [0, 0, 0, 59, 59, 63, 84, 86, 104, 108, 109, 115, 119, 124, 131, 154, 157, 164, 173, 210, 214, 228, 243, 245, 251, 262, 284, 290, 312, 323, 323, 337, 393, 413, 428, 439, 439, 456, 497, 518, 537, 557, 664, 687, 746, 755, 812, 864], "ζ = 1/4*": [25, 31, 43, 52, 66, 70, 91, 91, 101, 103, 104, 122, 127, 131, 138, 144, 144, 158, 167, 204, 205, 226, 239, 247, 256, 277, 289, 295, 312, 320, 329, 332, 396, 422, 425, 435, 438, 484, 499, 502, 536, 549, 673, 693, 730, 734, 834, 863], "ζ = 1/2": [37, 37, 45, 45, 75, 75, 88, 88, 102, 102, 119, 119, 132, 132, 137, 137, 149, 149, 187, 187, 213, 213, 226, 226, 277, 277, 303, 303, 321, 321, 326, 326, 407, 407, 435, 435, 466, 466, 517, 517, 523, 523, 695, 695, 711, 711, 856, 856]}}, "density_of_states": {"bin_width_cm-1": 50, "percent_of_modes": [5, 13, 16, 7, 7, 9, 9, 1, 9, 4, 6, 1, 0, 4, 3, 1, 2, 2]}, "mean_frequency_cm-1": 306, "mean_frequency_by_element_cm-1": {"Bi": 102, "Ti": 373, "O": 374}, "debye_temperature_of_the_mean_frequency_K": 587, "widest_gap_cm-1": 86, "branch_groups": [{"branches": 32, "range_cm-1": [0, 341], "kinetic_energy_percent": {"O": 53, "Bi": 37, "Ti": 10}}, {"branches": 10, "range_cm-1": [375, 576], "kinetic_energy_percent": {"O": 84, "Ti": 14}}, {"branches": 6, "range_cm-1": [662, 879], "kinetic_energy_percent": {"O": 78, "Ti": 22}}], "zero_point_energy_meV_per_atom": 56.9, "vibrational_free_energy_meV_per_atom": {"50 K": 56, "100 K": 53, "200 K": 39, "298 K": 16, "600 K": -90, "1000 K": -288}, "vibrational_entropy_J_per_K_mol_atoms": {"50 K": 3.3, "100 K": 8.8, "200 K": 18.4, "298 K": 25.8, "600 K": 41.1, "1000 K": 53.4}, "isochoric_heat_capacity_J_per_K_mol_atoms": {"50 K": 5.5, "100 K": 10.7, "200 K": 16.9, "298 K": 20.1, "600 K": 23.4, "1000 K": 24.4}, "isochoric_specific_heat_at_298_K_J_per_g_K": 0.295, "mean_on_site_force_constant_N_per_m": {"Bi": 195, "Ti": 543, "O": 174}, "rms_displacement_along_one_axis_at_298_K_Å": {"Bi": 0.092, "Ti": 0.079, "O": 0.117}, "rms_displacement_along_one_axis_at_0_K_Å": {"Bi": 0.033, "Ti": 0.04, "O": 0.065}, "rms_displacement_by_axis_at_298_K_Å": {"Bi": {"a": 0.093, "b": 0.089, "c": 0.095}, "Ti": {"a": 0.077, "b": 0.079, "c": 0.083}, "O": {"a": 0.121, "b": 0.114, "c": 0.116}}}, "structure": {"cell": {"a": 15.939, "b": 5.596, "c": 5.562}, "sites": [["Bi", "8b", 0.1693, 0.2063, 0], ["Ti", "4a", 0, 0.3087, 0.4531], ["O", "4a", 0, 0.4205, 0.7658], ["O", "8b", 0.094, 0.1467, 0.3856], ["O", "8b", 0.2458, 0.0297, 0.7122]], "relaxed_in": "r²SCAN", "starting_structure": "a calculated one from the Materials Project"}, "ground_state": {"method": "r²SCAN", "program": "dft", "energy_above_hull_meV_per_atom": 14, "magnetic_order": "none"}, "notes_on_the_results": {"notes": ["The zone's boundary is listed only where a wave doubles the cell. The softest mode there has 95% of its kinetic energy on Bi, and moves the atoms mostly along c. Bi moves furthest.", "The remaining notes are on the crystal's structure and ground state.", "Only estimates put some other structures of this formula higher, so one may still be lower. They rest partly on a stored DFT result in the DFT code's r²SCAN+rVV10, shifted by a fit to the scale of the DFT code's r²SCAN, and partly on a structure that a learned potential relaxed, and DFT didn't.", "Without spin–orbit coupling, a wide gap in r²SCAN of an oxide of Bi is typically within about 10% of the measured edge of absorption."]}, "run_times": {"this_property": ["r²SCAN single point (16 atoms, 96 k-points): 22 s on 4 vCPUs (AMD EPYC).", "r²SCAN single point, 113 runs: from 10 s (16 atoms, 96 k-points) to 41 s (32 atoms, 48 k-points) on 16 vCPUs (AMD EPYC), summing to 49 min.", "r²SCAN DFPT permittivity and Born charges with their ground state (16 atoms, 36 k-points, further k-points of its own for the field's response): 16 s on 16 vCPUs (AMD EPYC).", "phonopy, phonon spectrum and thermal properties from given force constants (16 atoms): 5 s on 4 vCPUs (AMD EPYC).", "phonopy, phonon density of states from given force constants (16 atoms): 3 s on 4 vCPUs (AMD EPYC).", "phonopy, phonon dispersion from given force constants (16 atoms): 2 s on 4 vCPUs (AMD EPYC).", "Together these used 13 vCPU-hours."]}}